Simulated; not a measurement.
{"formula": "La2SnO5", "space_group": "Pbam", "property": "Seebeck coefficient against doping and temperature", "of": {"carriers": "electrons"}, "method": {"name": "Boltzmann equation at a constant relaxation time, on r²SCAN's bands with spin–orbit coupling", "program": "The DFT code and BoltzTraP2 26.3.1", "known_error": "In our only tests with gaps over 1 eV in r²SCAN, on three oxides and TiCoSb, whose gaps reach 2.2 eV, it fell short of all 14 measured coefficients, typically by a third. Our checks add no k-points between the lines that a note describes, so a value can occasionally be off by several times what they show, above all where many bands cross near an edge, as in a supercell."}, "notes": ["Each mass is that of one parabolic band with as many electrons and the same conductivity or Seebeck coefficient.", "The values without an axis are for grains of all orientations side by side.", "While one sign of carrier conducts, the coefficient depends on how the relaxation time changes with energy, and not on its length. The second set of values has scattering in proportion to the density of states, which in doped crystals missed measurements by more, nearly always falling short, and sometimes had the wrong sign.", "Doping only moves the Fermi level in the static crystal's bands, which is crude at 10²¹ per cm³. Phonon drag and polarons are left out, and whether the crystal can be so doped or so heated isn't calculated.", "The remaining notes are on the crystal's structure and ground state.", "The gap in r²SCAN is typically 20 to 30% too narrow, by our tests."], "caution": "Some of these results are doubtful; see the notes after them.", "values": {"net_doping_per_cm3": [1e+18, 1e+19, 1e+20, 1e+21], "seebeck_coefficient_microvolt_per_K": {"300 K": [-386, -197, -62, null], "600 K": [-481, -286, -122, null], "900 K": [-546, -351, -176, -75]}, "seebeck_coefficient_with_scattering_by_density_of_states_microvolt_per_K": {"300 K": [-338, -154, -33, null], "600 K": [-424, -231, -65, null], "900 K": [-475, -278, -99, -12]}, "seebeck_coefficient_by_axis_microvolt_per_K": {"a": {"300 K": [-384, -195, -60, null], "600 K": [-477, -282, -118, null], "900 K": [-540, -344, -170, -71]}, "b": {"300 K": [-386, -197, -61, null], "600 K": [-480, -286, -121, null], "900 K": [-544, -348, -172, -56]}, "c": {"300 K": [-387, -199, -64, null], "600 K": [-483, -289, -126, null], "900 K": [-552, -356, -182, -88]}}, "conductivity_over_relaxation_time_1e18_per_ohm_m_s": {"300 K": [0.064, 0.63, 5.8, null], "600 K": [0.06, 0.6, 5.5, null], "900 K": [0.056, 0.55, 5.2, 37]}, "conductivity_over_relaxation_time_by_axis_1e18_per_ohm_m_s": {"a": {"300 K": [0.051, 0.5, 4.4, null], "600 K": [0.047, 0.46, 4.2, null], "900 K": [0.042, 0.42, 3.8, 25]}, "b": {"300 K": [0.057, 0.57, 5.1, null], "600 K": [0.054, 0.53, 4.9, null], "900 K": [0.049, 0.49, 4.6, 30]}, "c": {"300 K": [0.084, 0.83, 7.7, null], "600 K": [0.08, 0.79, 7.5, null], "900 K": [0.075, 0.75, 7.1, 56]}}, "fermi_level_above_the_conduction_band_bottom_eV": {"300 K": [-0.05, 0.02, 0.17, null], "600 K": [-0.16, -0.03, 0.15, null], "900 K": [-0.29, -0.11, 0.11, 0.49]}, "conductivity_mass_in_electron_masses": {"300 K": [0.44, 0.45, 0.49, null], "600 K": [0.47, 0.47, 0.51, null], "900 K": [0.51, 0.51, 0.55, 0.76]}, "seebeck_mass_in_electron_masses": {"300 K": [0.43, 0.43, 0.46, null], "600 K": [0.45, 0.46, 0.5, null], "900 K": [0.5, 0.51, 0.56, 0.87]}, "highest_power_factor_over_relaxation_time_1e10_W_per_m_K2_s": {"300 K": 3.3, "600 K": 12, "900 K": 22}, "doping_at_that_power_factor_per_cm3": {"300 K": 8e+20, "600 K": 7e+20, "900 K": 7e+20}, "seebeck_coefficient_at_that_power_factor_microvolt_per_K": {"300 K": -32, "600 K": -64, "900 K": -92}, "with_a_coefficient_of_at_least_100_microvolt_per_K": {"highest_power_factor_over_relaxation_time_1e10_W_per_m_K2_s": {"300 K": 2.7, "600 K": 8.7, "900 K": 22}, "doping_at_that_power_factor_per_cm3": {"300 K": 3e+19, "600 K": 2e+20, "900 K": 5e+20}, "seebeck_coefficient_at_that_power_factor_microvolt_per_K": {"300 K": -132, "600 K": -100, "900 K": -100}}, "gap_of_these_bands_eV": 2.83}, "structure": {"cell": {"a": 6.606, "b": 9.72, "c": 3.393}, "sites": [["La", "4g", 0.0582, 0.3322, 0], ["Sn", "2b", 0, 0, 0.5], ["O", "2d", 0, 0.5, 0.5], ["O", "4g", 0.1692, 0.0732, 0], ["O", "4h", 0.1455, 0.8111, 0.5]], "relaxed_in": "r²SCAN", "starting_structure": "a calculated one from the Open Quantum Materials Database"}, "ground_state": {"method": "r²SCAN", "program": "dft", "energy_above_hull_meV_per_atom": 80, "magnetic_order": "none"}, "notes_on_the_results": {"notes": ["The bands have a gap of 2.83 eV, against a gap of 2.83 eV without spin–orbit coupling. r²SCAN puts empty f bands too low and filled ones too high, so these results would be unreliable if the narrow f bands of La lay near a band edge, which this calculation doesn't tell.", "Within 0.3 eV of their bottom, the conduction bands have minima at Γ (one valley) and at Γ (one valley, 0.30 eV higher).", "The sums count the calculated bands' states within 1.2 eV of the band edges, with BoltzTraP2's limit on the Fermi function's argument (fd._FD_XMAX) set to 60. For the second set, our script finds the mean squared velocity at each energy in bins of 0.005 meV, on up to eight randomly shifted k-meshes.", "BoltzTraP2 interpolated the bands from 549 k-points that symmetry leaves distinct, and misses further points near the edges by about 1 meV. The crystal's lattice planes lie up to 9.7 Å apart, so each k-point near a band edge was put on a line of 16 across the zone, at right angles to those planes. As a check, the sums were repeated with lines of half as many, and with a Fourier series that is smoother from one line to the next, each time with other random shifts. That changes the given tables of Seebeck coefficients and conductivities by 2% or less, with a coefficient's size taken as at least 86 μV/K and at most 500.", "A null Seebeck coefficient at one doping is where the Fermi level would lie over 0.5 eV beyond the gap, which wasn't calculated.", "The highest power factor is sought among the dopings of 10¹⁷ to 10²¹ per cm³ that give the coefficient the carriers' own sign, and leave the Fermi level within 0.5 eV of the gap. At 300, 600 and 900 K its coefficient is under 100 μV/K in size, so the carriers' own conduction of heat would leave a poor thermoelectric."]}, "run_times": {"this_property": ["r²SCAN+SOC single point with band energies, 3 runs (16 atoms, 48 k-points): from 19 s (bands at 80 k-points) to 25 s (bands at 27 k-points) on 16 vCPUs, summing to 65 s.", "r²SCAN+SOC single point with band energies, 2 runs (16 atoms, 48 k-points): 51 s (bands at 215 k-points) and 3.3 min (bands at 216 k-points) on 16 vCPUs (Intel Xeon).", "BoltzTraP2, band interpolation and Boltzmann transport, 3 runs (16 atoms, 12 bands): from 14 s (299 irreducible k-points) to 22 s (549 irreducible k-points) on 4 vCPUs (AMD EPYC), summing to 56 s.", "BoltzTraP2, band interpolation and search for valleys (16 atoms, 12 bands, 124 irreducible k-points): 2 s on 4 vCPUs (Intel Xeon).", "Together these used 87 vCPU-minutes."]}}